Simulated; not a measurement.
{"formula": "YIrCuGe2", "space_group": "I-4m2", "property": "Bader charges", "method": {"name": "r²SCAN, with Bader's analysis of the density", "program": "our DFT code", "known_error": "In our tests on over 100 crystals, our DFT code's and VASP's mean charges of an element differed by 0.01 e in the median, and by about 0.3 e at most, in perchlorates, where our DFT code's match a calculation with all the electrons."}, "notes": ["A Bader charge is not an oxidation state: in a salt it's usually smaller, and in an alloy it also counts how the atoms share the space.", "Our own script averages the atoms' charges, and gives any maximum of the density on a bond between two like atoms of a non-metal or metalloid to those atoms.", "Electrons between the atoms, as in an electride, count as an atom's unless the density has a maximum there.", "The values leave out spin–orbit coupling."], "values": {"mean_charges_e": {"Y": 1.75, "Ir": -1.17, "Cu": 0.0, "Ge": -0.29}, "mean_basin_volumes_Å3": {"Y": 15.5, "Ir": 22.3, "Cu": 13.2, "Ge": 17.7}}, "structure": {"cell": {"a": 4.106, "c": 10.252}, "sites": [["Y", "2a", 0, 0, 0], ["Ir", "2c", 0, 0.5, 0.25], ["Cu", "2d", 0, 0.5, 0.75], ["Ge", "4e", 0, 0, 0.3793]], "relaxed_in": "r²SCAN", "starting_structure": "a calculated one from the Alexandria database"}, "ground_state": {"method": "r²SCAN", "program": "our DFT code", "energy_above_hull_meV_per_atom": 88, "magnetic_order": "none"}, "run_times": {"this_property": ["Our DFT code, r²SCAN single point with Bader charges (5 atoms, 972 k-points): 16 s on 4 vCPUs (AMD EPYC)."]}}